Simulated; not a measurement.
{"fragment": "SiI", "formula": "SiI", "face": "MnP-type RhSi(011)", "about": "Part of a network of reactions for the thermal atomic layer deposition of RhSi on itself. The slab was cut from the crystal at rev-vdW-DF2's lattice (a = 5.570, b = 3.107, c = 6.393 Å), and is 7.0 Å thick, with its lowest 50% of atoms held and Si outermost. In rev-vdW-DF2 it had the lowest surface energy of 38 endings of 9 low-index faces that aren't polar, each in its smallest cell, at chemical potentials midway between those of the film's equilibria with its two neighbouring solids. In rev-vdW-DF2's tests of this slab with Cl, CO and an adatom, a finer k-mesh than the energies' moved an energy of adsorption by up to 0.02 eV (1.2%), and more held layers by 0.05 eV (3.8%), where the percentages are of those energies' mean size. The film is taken to be this form of the crystal, though it may grow in another, or be amorphous.", "method": "Plane-wave PAW DFT. rev-vdW-DF2 made the structures and vibrations, from starts that learned potentials proposed, and r²SCAN+rVV10, optB88-vdW and RPBE are single points on those structures. optB88-vdW is close kin to rev-vdW-DF2, so their agreement shows little, and RPBE has no dispersion, so it binds large fragments too weakly. A star marks what is adsorbed. Each fragment is alone in its cell on a clean face, where a film that grows is crowded and rough. Energies are electronic, with no zero-point energy unless they say so. The slab is Rh48Si48, with its lowest 48 atoms held, in a cell of 1.58 nm² by 22.5 Å, with a dipole correction. Its k-mesh is 2×2 shifted for structures and 2×2 shifted for energies, which are extrapolated from a Gaussian smearing of 0.2 eV. Each energy had a search for lower electronic states. rev-vdW-DF2's also tested for a magnet, and the other methods have spin only where it found one. Free molecules and solids were relaxed in rev-vdW-DF2 too, in cells and meshes of their own, and each method has one cutoff for them and the slab. Atoms count as bonded within 1.22 times the sum of their covalent radii plus 0.1 Å, and hollows of different stacking aren't told apart. Wavenumbers are with the slab held still, so by the reduced mass the stretch of a bond to one of its atoms is too low, by up to about half where that atom is much the lighter.", "search": "The learned potential PET-MAD relaxed 40 starts, which were made by docking it at random sites. It then tried 16 changes to the lowest. Another learned potential relaxed 48 more starts. DFT relaxed 6 of the proposed structures. Its state came from none of those searches' starts, but from a second search or a saddle's descent.", "known_errors": ["Against 9 binding energies of H, O and small molecules on Ru, Rh and Ir, derived from measurements, the mean absolute error was 0.33 eV (29% of the mean size) in rev-vdW-DF2, 0.49 (43%) in r²SCAN+rVV10, 0.33 (29%) in optB88-vdW and 0.29 (25%) in RPBE. In rev-vdW-DF2, all of them were too strong. RPBE's error is mostly that of NH₃ and two alkanes, which it binds too weakly or not at all. In rev-vdW-DF2, 7 differences between them of over 0.2 eV (0.61 on average) were 25% off, and 100% had the right sign. So rev-vdW-DF2 missed our pass mark (0.2 eV and 25%, with differences under 50% off and 85% right in sign). Trends between faces are barely tested. No measured case had a halogen, a precursor or a large ligand, or was on Mo or a compound.", "A random 75 early fragments were searched again, about three times as hard and from another seed. In rev-vdW-DF2 that found a state over 0.1 eV lower (3% of a mean formation energy) in 6 of them, by at most 0.8 eV. The larger ones among them had had about 50 to 65 starts on PET-MAD, where later ones have 112."], "first_starts_that_became_something_else_on_PET-MAD": {"I* + Si*": 11}, "formation_energy_eV": {"reaction": "SiH4(g) + HI(g) → SiI* + 2.5 H2(g)", "rev-vdW-DF2": -1.67, "r²SCAN+rVV10": -1.65, "optB88-vdW": -1.6, "RPBE": -1.23, "range": "0.44 eV, 29% of their mean size (0.07 eV without RPBE)", "signs": "agree"}, "in_rev-vdW-DF2": {"bonded": "Si to 3 Rh and 2 Si", "bonds_to_the_slab_Å": {"Si1–Rh(s)": [2.42, 2.49, 2.58], "Si1–Si(s)": [2.5, 2.58]}, "own_bonds_Å": {"Si1–I2": 2.49}, "bader_charge_e": 0.29, "bader_charges_e": {"Si1": 0.7, "I2": -0.41}, "work_function_eV": {"clean": 4.84, "with_it": 4.89}, "d_band_centre_of_the_bonded_atoms_when_clean_eV": -2.07, "largest_move_of_a_slab_atom_Å": 0.23, "wavenumbers_cm-1": "22 22 94 170 205 409", "poses_and_their_eV_above_it_on_the_structures_mesh": [["Si to 3 Rh and 2 Si", 0.0], ["Si to 2 Rh and 2 Si", 0.11], ["Si to 2 Rh; I to 2 Rh", 0.12]], "structure_Å": "Si1 0.00 0.00 0.91; I2 -0.09 -0.07 3.40; Si(s) -0.10 0.33 -1.57; Rh(s) 0.53 -1.84 -0.57; Rh(s) -2.04 -0.82 -0.43; Rh(s) 2.05 0.66 -0.35; Si(s) -1.93 1.51 0.10"}, "doubts": ["Some of these results are doubtful; see the notes after them."], "notes_on_the_results": {"doubts": ["In DFT 1 of its 6 starts didn't stay whole, and the lowest of those became I* + Si*, so this minimum may be a high and short-lived one, whose energy is no guide to how strongly the face binds it."]}, "run_times": ["a search for a fragment's poses with the learned potential PET-MAD (98 atoms): 147 s on 16 vCPUs (Intel Xeon).", "relaxations with a learned potential, and not DFT (98 atoms): 6 s on one shared H100.", "rev-vdW-DF2 relaxation of a slab, 7 runs (96 to 98 atoms): 34 to 147 s each on 16 vCPUs (AMD EPYC, Intel Xeon).", "rev-vdW-DF2 single point on a slab, with a search for lower electronic states, 3 runs (96 to 98 atoms): 20 to 434 s each on 16 vCPUs (AMD EPYC).", "r²SCAN+rVV10 single point on a slab, with a search for lower electronic states, 2 runs (96 to 98 atoms): 98 to 145 s each on 16 vCPUs (AMD EPYC).", "optB88-vdW single point on a slab, with a search for lower electronic states, 2 runs (96 to 98 atoms): 34 to 35 s each on 16 vCPUs (AMD EPYC).", "RPBE single point on a slab, with a search for lower electronic states, 2 runs (96 to 98 atoms): 19 to 25 s each on 16 vCPUs (AMD EPYC).", "rev-vdW-DF2 force constants of an adsorbate by finite differences in the DFT code (98 atoms): 453 s on 16 vCPUs (Intel Xeon)."]}